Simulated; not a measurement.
{"formula": "Au(AsF6)2", "space_group": "P-1", "property": "electric field gradients and quadrupole couplings", "method": {"name": "r²SCAN+rVV10", "program": "dft", "known_error": "These runs use the DFT code's usual PAW data, as the ground state did."}, "notes": ["The gradients are for atoms at rest. Vzz is the tensor's principal value of largest size. A coupling is the size of eQVzz/h, for the isotope's tabulated quadrupole moment Q (Stone, IAEA, INDC(NDS)-0833, 2021). A site's number counts its element's sites in the structure's order.", "Spin–orbit coupling is left out, which can move the gradients at and beside Au. In our tests it moved some heavy elements' by next to nothing, and Bi's in Bi₂Se₃ by over half.", "The gradients are those of the magnetic state, whose order, uneven filling of the orbitals or slight distortion can give a site a gradient or an asymmetry that the structure's symmetry forbids. Where it makes a site's atoms differ, the largest is given. An NQR line leaves out the hyperfine field of that order, which would split it.", "The remaining notes are on the crystal's structure and ground state.", "Without a U, the gap in r²SCAN+rVV10 of a compound with moments on an open d shell can be several times too narrow.", "With spin–orbit coupling a gap in r²SCAN+rVV10 is usually too narrow, so it needn't be nearer the real one than the gap without.", "r²SCAN+rVV10 can choose the wrong magnetic order, or give one to a crystal that really has none."], "caution": "Some of these results are doubtful; see the notes after them.", "structure": {"cell": {"a": 5.063, "b": 5.093, "c": 8.303, "alpha": 76.29, "beta": 88.09, "gamma": 69.66}, "sites": [["Au", "1a", 0, 0, 0], ["As", "2i", 0.2457, 0.5325, 0.7307], ["F", "2i", 0.103, 0.2685, 0.2621], ["F", "2i", 0.1764, 0.2999, 0.6371], ["F", "2i", 0.2129, 0.2997, 0.9349], ["F", "2i", 0.2948, 0.7603, 0.5586], ["F", "2i", 0.3173, 0.744, 0.8645], ["F", "2i", 0.4003, 0.6683, 0.2375]], "relaxed_in": "r²SCAN+rVV10", "starting_structure": "a guess, made by putting other elements into another crystal's structure, and relaxing or resizing it with learned potentials"}, "values": {"sites": {"Au": {"Vzz_1e21_V_per_m2": -28.1, "asymmetry": 0.16, "Vzz_axis": "at 87° to its shortest bond (to F)", "isotope": "197Au", "quadrupole_coupling_size_MHz": 372, "highest_NQR_line_MHz": 187}, "As": {"Vzz_1e21_V_per_m2": -4.96, "asymmetry": 0.95, "isotope": "75As", "quadrupole_coupling_size_MHz": 37.3, "highest_NQR_line_MHz": 21.2}, "F1": {"Vzz_1e21_V_per_m2": 21.0, "asymmetry": 0.05}, "F2": {"Vzz_1e21_V_per_m2": 21.1, "asymmetry": 0.08}, "F3": {"Vzz_1e21_V_per_m2": 18.6, "asymmetry": 0.46}, "F4": {"Vzz_1e21_V_per_m2": 21.6, "asymmetry": 0.04}, "F5": {"Vzz_1e21_V_per_m2": 17.6, "asymmetry": 0.57}, "F6": {"Vzz_1e21_V_per_m2": 21.4, "asymmetry": 0.04}}}, "ground_state": {"method": "r²SCAN+rVV10", "program": "dft", "energy_above_hull_meV_per_atom": 0, "magnetic_order": "antiferromagnetic"}, "notes_on_the_results": {"notes": ["By Löwdin's projections in the DFT code, Au's d orbitals hold 9.22 electrons, and dxy + dx²−y² − (dxz + dyz)/2 − dz² is −0.64, with z along the axis of Vzz. These counts move charge from anions to cations, so they compare only between sites with like neighbours, and to about 0.03 electron. A positive imbalance makes Vzz more positive, but uneven p orbitals, which aren't counted, often outweigh it.", "The gradient at Au is less sure than the known error says. Those of linear gold(I) were 11 to 38% too small, and those of square-planar gold(III) up to 1.9 mm/s off, most of all where the measured one is near zero.", "Where the asymmetry is near 1, Vzz's sign and axis say little.", "The remaining notes are on the crystal's structure and ground state.", "The ground state's band edges weren't searched for again with spin–orbit coupling, so its gap with that may be too wide."]}, "run_times": {"this_property": ["r²SCAN+rVV10 single point with electric field gradients (30 atoms, 112 k-points, spin-polarised): 2.4 min on 16 vCPUs (Intel Xeon).", "r²SCAN+rVV10 single point (30 atoms, 112 k-points, spin-polarised): 87 s on 16 vCPUs (AMD EPYC).", "Together these used 61 vCPU-minutes."]}}